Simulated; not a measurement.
{"formula": "SrAg2SnS4", "space_group": "I222", "property": "electric field gradients and quadrupole couplings", "method": {"name": "r²SCAN", "program": "dft", "known_error": "In our tests on 74 crystals, 83 quadrupole couplings of various elements lay typically 10% from the measured ones, and within 25% four times in five, though small ones can be far off."}, "notes": ["The gradients are for atoms at rest. Vzz is the tensor's principal value of largest size. A coupling is the size of eQVzz/h, for the isotope's tabulated quadrupole moment Q (Stone, IAEA, INDC(NDS)-0833, 2021).", "Spin–orbit coupling is left out, which can move the gradients at and beside Sn. In our tests it moved some heavy elements' by next to nothing, and Bi's in Bi₂Se₃ by over half.", "The remaining notes are on the crystal's structure and ground state.", "r²SCAN puts Cu's and Ag's filled d levels too high, so such a compound's gap is typically 0.6 to 1.1 eV too narrow, and can close."], "values": {"sites": {"Ag": {"Vzz_1e21_V_per_m2": -13.8, "asymmetry": 0.78}, "Sr": {"Vzz_1e21_V_per_m2": -2.38, "asymmetry": 0.21, "isotope": "87Sr", "quadrupole_coupling_size_MHz": 17.6, "highest_NQR_line_MHz": 2.92}, "Sn": {"Vzz_1e21_V_per_m2": 0.56, "asymmetry": 0.1}, "S": {"Vzz_1e21_V_per_m2": 11.2, "asymmetry": 0.64, "Vzz_axis": "towards a neighbouring Sn", "isotope": "33S", "quadrupole_coupling_size_MHz": 18.8, "highest_NQR_line_MHz": 10.0}}}, "structure": {"cell": {"a": 6.9, "b": 7.125, "c": 7.824}, "sites": [["Ag", "4i", 0, 0, 0.3083], ["Sr", "2b", 0.5, 0, 0], ["Sn", "2d", 0, 0.5, 0], ["S", "8k", 0.202, 0.306, 0.8227]], "relaxed_in": "r²SCAN", "starting_structure": "a calculated one, made by putting other elements into a structure from the Materials Project or the Crystallography Open Database and relaxing it with the learned potential PET-OMat"}, "ground_state": {"method": "r²SCAN", "program": "dft", "energy_above_hull_meV_per_atom": 0, "magnetic_order": "none"}, "notes_on_the_results": {"notes": ["By Löwdin's projections, S's p orbital along the axis of Vzz holds 1.37 electrons, and the two across it 1.71 each on average. These counts move charge from anions to cations, so they compare only between sites with like neighbours, and to about 0.03 electron. In our tests such counts followed large changes of a gradient, but not always those of about 10%."]}, "run_times": {"this_property": ["r²SCAN single point with electric field gradients (8 atoms, 192 k-points): 12 s on 4 vCPUs (AMD EPYC).", "r²SCAN single point (8 atoms, 192 k-points): 13 s on 4 vCPUs (AMD EPYC).", "Together these used 1.7 vCPU-minutes."]}}